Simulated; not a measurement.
{"formula": "AgPdPtO4", "space_group": "Imma", "property": "magnetic ground state among collinear orders", "method": {"name": "r²SCAN", "program": "dft", "known_error": "On insulators without a U in our tests, it told rightly whether a magnet has a net moment or is an antiferromagnet in 124 of 135, missed measured ordered moments by 0.4 μB on average, and gave an order to 9 of 22 that really have none. Its competing phases and elements may have used any of our builds. Put on one zero, their energies agreed within 0.13 meV per atom in nine of ten, but about one magnetic run in fifty ended in another state."}, "notes": ["The moments are spins alone, and a site's is that within a sphere whose radius is about 0.4 of its atom's shortest bond.", "A label such as O2 counts that element's sites, in the structure's order.", "The values with spin–orbit coupling rest on a further run, with no atom moved and the spins started along c. All the others leave it out."], "caution": "Some of these results are doubtful; see the notes after them.", "values": {"magnetic_order": "antiferromagnetic", "kind_of_order_is_decided_in_this_method": true, "net_moment_μB_per_formula_unit": 0.0, "site_moments_μB": {"Pd": [0.51, -0.51], "O2": [0.15, -0.15]}, "with_spin_orbit": {"sizes_of_spin_moments_μB": {"Pd": 0.51, "O": {"from": 0.02, "to": 0.15}}}, "without_it_on_the_same_k_points": {"sizes_of_spin_moments_μB": {"Pd": 0.51, "O": {"from": 0.02, "to": 0.15}}}, "list_of_orders": [{"order": "the ground state's order (spins opposed in none of the Pd–Pd pairs at 3.02 Å, all at 5.71 Å and none at 6.26 Å)", "energy_meV_per_magnetic_atom": -7.1}, {"order": "spins opposed in none of the Pd–Pd pairs at 3.02 Å, half at 5.71 Å and all at 6.26 Å", "energy_meV_per_magnetic_atom": -3.9}, {"order": "spins opposed in all of the Pd–Pd pairs at 3.02 Å, none at 5.71 Å and none at 6.26 Å", "energy_meV_per_magnetic_atom": -3.3}, {"order": "spins opposed in half of the Pd–Pd pairs at 3.02 Å, none at 5.71 Å and none at 6.26 Å", "energy_meV_per_magnetic_atom": -1.7}, {"order": "parallel spins", "energy_meV_per_magnetic_atom": 0}]}, "structure": {"cell": {"a": 6.041, "b": 6.261, "c": 9.56}, "sites": [["Ag", "4e", 0, 0.25, 0.6456], ["Pd", "4c", 0.25, 0.25, 0.25], ["Pt", "4a", 0, 0, 0], ["O", "8h", 0, 0.0367, 0.2099], ["O", "8i", 0.2137, 0.25, 0.0065]], "relaxed_in": "r²SCAN", "starting_structure": "a calculated one from the Alexandria database"}, "ground_state": {"method": "r²SCAN", "program": "dft", "energy_above_hull_meV_per_atom": 70}, "notes_on_the_results": {"notes": ["By their coarse meshes of k-points, the list's energies can be several meV off.", "Spins are parallel out to 3.02 Å, and opposed in all of the Pd–Pd pairs at 5.71 Å and in none at 6.04 Å. The spins form alternating (001) layers, 4.8 Å apart.", "This is the lowest state found from ten collinear starts. The list's distances and energies, per Pd, are from rougher runs with fewer k-points, on the structure relaxed from parallel spins. With the full k-points, and relaxed only where that promised a gain, this state lies 7.1 meV per Pd below parallel spins. Relaxing this order promised next to no gain, so its structure is the one to which the parallel start relaxed. The list leaves out further states, from −1.6 up.", "Without a U, the gap in r²SCAN of a compound with moments on an open d shell can be several times too narrow."]}}